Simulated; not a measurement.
{"formula": "Rh4Ir", "space_group": "I4/m", "property": "electric field gradients and quadrupole couplings", "method": {"name": "r²SCAN", "program": "dft", "known_error": "These runs use's own PAW data, which differ from the ground state's."}, "notes": ["The gradients are for atoms at rest. Vzz is the tensor's principal value of largest size. A coupling is the size of eQVzz/h, for the isotope's tabulated quadrupole moment Q (Stone, IAEA, INDC(NDS)-0833, 2021).", "Spin–orbit coupling is left out, which can move the gradients at and beside Ir. In our tests it moved some heavy elements' by next to nothing, and Bi's in Bi₂Se₃ by over half."], "caution": "Some of these results are doubtful; see the notes after them.", "values": {"sites": {"Rh": {"Vzz_1e21_V_per_m2": -0.16, "asymmetry": 0.76}, "Ir": {"Vzz_1e21_V_per_m2": 0.99, "asymmetry": 0.0, "Vzz_axis": "along c", "isotope": "191Ir", "quadrupole_coupling_size_MHz": 19.5, "highest_NQR_line_MHz": 9.75}}}, "structure": {"cell": {"a": 6.023, "c": 3.804}, "sites": [["Rh", "8h", 0.2006, 0.3986, 0], ["Ir", "2a", 0, 0, 0]], "relaxed_in": "r²SCAN", "starting_structure": "a calculated one from the Alexandria database"}, "ground_state": {"method": "r²SCAN", "program": "dft", "energy_above_hull_meV_per_atom": 0, "magnetic_order": "none"}, "notes_on_the_results": {"notes": ["By Löwdin's projections in the DFT code, Ir's d orbitals hold 7.81 electrons, and dxy + dx²−y² − (dxz + dyz)/2 − dz² is 0.00, with z along the axis of Vzz. These counts move charge from anions to cations, so they compare only between sites with like neighbours, and to about 0.03 electron. A positive imbalance makes Vzz more positive, but uneven p orbitals, which aren't counted, often outweigh it.", "The gradient at Ir is less sure than the known error says.", "At Rh, a coarser mesh of k-points may change the gradient by up to a quarter, or by 0.04 × 10²¹ V/m² where it is small."]}, "run_times": {"this_property": ["r²SCAN single point with electric field gradients (5 atoms, 6,000 k-points): 57 s on 4 vCPUs (Intel Xeon).", "r²SCAN single point with electric field gradients on a coarser k-mesh as a check (5 atoms, 2,916 k-points): 60 s on 4 vCPUs (Intel Xeon).", "r²SCAN single point (5 atoms, 1,296 k-points): 14 s on 4 vCPUs (AMD EPYC).", "Together these used 8.7 vCPU-minutes."]}}